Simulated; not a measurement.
{"series": "AlH(CH3)2Cl* → AlH(CH3)2* + Cl*, on the clean faces of conductors", "what_changes": "the face", "about": "These values are gathered from the members' own records, and the series may have further members that aren't given here. A pair of members is compared in the methods that have both. The methods disagree on it if two put it in opposite orders, each by more than any stated margin, and it's otherwise too close to tell if one is within that margin. Signs are counted likewise. A percentage is null where the mean size is within the margin. Agreement between methods doesn't show that they're right.", "quantities": [{"quantity": "the reaction's energy, in eV", "methods_and_checks": ["Plane-wave PAW DFT. rev-vdW-DF2 made the structures and vibrations, from starts that learned potentials proposed, and r²SCAN+rVV10, optB88-vdW and RPBE are single points on those structures. optB88-vdW is close kin to rev-vdW-DF2, so their agreement shows little, and RPBE has no dispersion, so it binds large fragments too weakly. A star marks what is adsorbed. Each fragment is alone in its cell on a clean face, where a film that grows is crowded and rough. Energies are electronic, with no zero-point energy unless they say so. Against 9 binding energies of H, O and small molecules on Ru, Rh and Ir, derived from measurements, the mean absolute error was 0.33 eV (29% of the mean size) in rev-vdW-DF2, 0.49 (43%) in r²SCAN+rVV10, 0.33 (29%) in optB88-vdW and 0.29 (25%) in RPBE. In rev-vdW-DF2, all of them were too strong. RPBE's error is mostly that of NH₃ and two alkanes, which it binds too weakly or not at all. In rev-vdW-DF2, 7 differences between them of over 0.2 eV (0.61 on average) were 25% off, and 100% had the right sign. So rev-vdW-DF2 missed our pass mark (0.2 eV and 25%, with differences under 50% off and 85% right in sign). Trends between faces are barely tested. No measured case had a halogen, a precursor or a large ligand, or was on Mo or a compound. In all 26 whole reactions that were checked against tabulated enthalpies (of metal halides, carbonyls and RuO₄), all four methods put the way from the gaseous precursor to the film too far uphill, by a mean 1.6 to 1.9 eV a molecule (47% to 57% of the mean size). Their spread doesn't show this error, and how it's shared among the steps is unknown."], "members": [{"member": "Al₃Sc(111)", "rev-vdW-DF2": -0.1, "r²SCAN+rVV10": -0.14, "optB88-vdW": -0.01, "RPBE": 0.0}, {"member": "Al₃Ta(110)", "rev-vdW-DF2": -0.17, "r²SCAN+rVV10": -0.3, "optB88-vdW": -0.03, "RPBE": 0.0}, {"member": "Al₃Ti(110)", "RPBE": -0.06}, {"member": "CoAl(110)", "rev-vdW-DF2": -0.55, "r²SCAN+rVV10": -0.56, "optB88-vdW": -0.47, "RPBE": -0.5}, {"member": "IrAl(110)", "note": "AlH(CH3)2Cl* is 1.25 eV higher in rev-vdW-DF2 in the lowest pose found with no bond past the usual limit. AlH(CH3)2* is 0.72 eV higher in rev-vdW-DF2 in the lowest pose found with no bond past the usual limit.", "rev-vdW-DF2": 0.23, "r²SCAN+rVV10": 0.3, "optB88-vdW": 0.19, "RPBE": 0.14}, {"member": "NiAl(100)", "rev-vdW-DF2": -0.16, "RPBE": -0.24}, {"member": "NiAl(110)", "rev-vdW-DF2": -0.42, "r²SCAN+rVV10": -0.7, "optB88-vdW": -0.21, "RPBE": -0.13}, {"member": "Ni₂Al₃(10-11)", "rev-vdW-DF2": -0.17, "r²SCAN+rVV10": -0.11, "optB88-vdW": -0.15, "RPBE": -0.24}, {"member": "RhAl(110)", "note": "AlH(CH3)2Cl* is 1.09 eV higher in rev-vdW-DF2 in the lowest pose found with no bond past the usual limit. AlH(CH3)2* is 0.44 eV higher in rev-vdW-DF2 in the lowest pose found with no bond past the usual limit.", "rev-vdW-DF2": 0.05, "r²SCAN+rVV10": 0.08, "optB88-vdW": 0.01, "RPBE": -0.02}, {"member": "RuAl(100)", "rev-vdW-DF2": 0.02, "r²SCAN+rVV10": 0.07, "optB88-vdW": -0.02, "RPBE": -0.19}, {"member": "RuAl(110)", "rev-vdW-DF2": -0.52, "r²SCAN+rVV10": -0.52, "optB88-vdW": -0.49, "RPBE": -0.58}, {"member": "γ-TiAl(110)", "note": "AlH(CH3)2Cl* is 0.19 eV higher in rev-vdW-DF2 in the lowest pose found with no bond past the usual limit.", "r²SCAN+rVV10": 0.24, "optB88-vdW": 0.11, "RPBE": 0.04}, {"member": "η₂-CuAl(001)", "rev-vdW-DF2": -0.04, "r²SCAN+rVV10": -0.15, "optB88-vdW": 0.05, "RPBE": 0.08}, {"member": "θ-CuAl₂(001)", "rev-vdW-DF2": 0.1, "optB88-vdW": 0.1, "RPBE": -0.04}, {"member": "θ-CuAl₂(101)", "note": "AlH(CH3)2Cl* is 0.10 eV higher in rev-vdW-DF2 in the lowest pose found with no bond past the usual limit.", "rev-vdW-DF2": 0.04, "r²SCAN+rVV10": 0.05, "optB88-vdW": 0.02, "RPBE": 0.02}]}, {"quantity": "the barrier, as the rise from the reactants to the highest of them, the top and the products, in eV", "methods_and_checks": ["Plane-wave PAW DFT. rev-vdW-DF2 made the structures and vibrations, from starts that learned potentials proposed, and r²SCAN+rVV10, optB88-vdW and RPBE are single points on those structures. optB88-vdW is close kin to rev-vdW-DF2, so their agreement shows little, and RPBE has no dispersion, so it binds large fragments too weakly. A star marks what is adsorbed. Each fragment is alone in its cell on a clean face, where a film that grows is crowded and rough. Energies are electronic, with no zero-point energy unless they say so. Against 15 barriers of small molecules on Ru, Rh, Ir and NiAl, derived from measurements (three are those of functionals that match molecular beams, one of them RPBE), the mean absolute error was 0.41 eV (46% of the mean size) in rev-vdW-DF2, 0.50 (55%) in r²SCAN+rVV10, 0.35 (39%) in optB88-vdW and 0.16 (18%) in RPBE. On average rev-vdW-DF2 put the 7 from the gas 0.56 eV (77%) too low, the 5 splittings on the surface 0.29 eV (31%) too low and the 3 recombinations 0.28 eV (22%) too high. In rev-vdW-DF2, 29 differences between them of over 0.2 eV (0.87 on average) were 58% off, and 86% had the right sign. So rev-vdW-DF2 missed our pass mark (0.2 eV and 25%, with differences under 50% off and 85% right in sign). RPBE met it. Trends between faces are barely tested. No measured case had a halogen, a precursor or a large ligand, or was on Mo or a silicide. In all 26 whole reactions that were checked against tabulated enthalpies (of metal halides, carbonyls and RuO₄), all four methods put the way from the gaseous precursor to the film too far uphill, by a mean 1.6 to 1.9 eV a molecule (47% to 57% of the mean size). Their spread doesn't show this error, and how it's shared among the steps is unknown."], "members": [{"member": "Al₃Sc(111)", "note": "On the lowest proposed path DFT found no saddle, and its start relaxed straight to the products.", "optB88-vdW": 0.19, "RPBE": 0.27}, {"member": "Al₃Ta(110)", "rev-vdW-DF2": 0.43, "r²SCAN+rVV10": 0.4, "optB88-vdW": 0.57, "RPBE": 0.75}, {"member": "Al₃Ti(110)", "rev-vdW-DF2": 0.21, "r²SCAN+rVV10": 0.22, "optB88-vdW": 0.24, "RPBE": 0.18}, {"member": "CoAl(110)", "note": "On the lowest proposed path DFT found no saddle, and its start relaxed straight to the products. Further bonds part past its top.", "rev-vdW-DF2": 0.0, "r²SCAN+rVV10": 0.0, "optB88-vdW": 0.0, "RPBE": 0.0}, {"member": "IrAl(110)", "note": "AlH(CH3)2Cl* is 1.25 eV higher in rev-vdW-DF2 in the lowest pose found with no bond past the usual limit. AlH(CH3)2* is 0.72 eV higher in rev-vdW-DF2 in the lowest pose found with no bond past the usual limit.", "rev-vdW-DF2": 0.34, "r²SCAN+rVV10": 0.3, "optB88-vdW": 0.39, "RPBE": 0.39}, {"member": "NiAl(100)", "rev-vdW-DF2": 0.19, "r²SCAN+rVV10": 0.09, "optB88-vdW": 0.21, "RPBE": 0.24}, {"member": "NiAl(110)", "rev-vdW-DF2": 0.36, "r²SCAN+rVV10": 0.32, "optB88-vdW": 0.42, "RPBE": 0.52}, {"member": "Ni₂Al₃(10-11)", "rev-vdW-DF2": 0.09, "r²SCAN+rVV10": 0.07, "optB88-vdW": 0.16, "RPBE": 0.18}, {"member": "RhAl(110)", "note": "On the lowest proposed path DFT couldn't converge this step's saddle, so the barrier is only an estimate, which may be too high or too low. AlH(CH3)2Cl* is 1.09 eV higher in rev-vdW-DF2 in the lowest pose found with no bond past the usual limit. AlH(CH3)2* is 0.44 eV higher in rev-vdW-DF2 in the lowest pose found with no bond past the usual limit. ", "r²SCAN+rVV10": 0.19, "optB88-vdW": 0.29, "RPBE": 0.32}, {"member": "RuAl(100)", "rev-vdW-DF2": 0.1, "r²SCAN+rVV10": 0.16, "optB88-vdW": 0.08, "RPBE": 0.04}, {"member": "RuAl(110)", "note": "The saddle's mode hardly changes the reacting Al–Cl distance, so it's mainly another motion, such as a turn, a slide or an approach to the slab. Further bonds part past its top.", "rev-vdW-DF2": 0.0, "r²SCAN+rVV10": 0.01, "optB88-vdW": 0.0, "RPBE": 0.0}, {"member": "η₂-CuAl(001)", "rev-vdW-DF2": 0.23, "r²SCAN+rVV10": 0.16, "optB88-vdW": 0.33, "RPBE": 0.53}, {"member": "θ-CuAl₂(001)", "rev-vdW-DF2": 0.23, "r²SCAN+rVV10": 0.15, "optB88-vdW": 0.27, "RPBE": 0.2}, {"member": "θ-CuAl₂(101)", "note": "AlH(CH3)2Cl* is 0.10 eV higher in rev-vdW-DF2 in the lowest pose found with no bond past the usual limit.", "rev-vdW-DF2": 0.28, "r²SCAN+rVV10": 0.45, "optB88-vdW": 0.27, "RPBE": 0.28}]}]}